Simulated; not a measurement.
{"material": "amorphous Zr₀.₆Zn₀.₄O₁.₆ on Si", "family": "amorphous insulators on silicon, germanium and other cubic channels", "design": {"channel": "Si", "host": "Zr", "guest": "Zn", "share": 0.4, "nitrogen": 0}, "what": "one cell of amorphous Zr₀.₆Zn₀.₄O₁.₆", "formula": "Zn17Zr25O67", "method": "Quenched from the melt with the learned potential PET-MAD, which also gave the vibrations, and relaxed with its cell in r²SCAN (our DFT code). The gap with vibrations is from one snapshot, so its difference from the gap at rest is noisy. A gap is at Γ. It passes over one filled level for every 20 anions, and up to as many empty ones that are spread over fewer than ten atoms. The optical permittivity is from r²SCAN in VASP.", "check_against_measurements": {"summary": "This method failed its check, against internal photoemission from one group on 12 channels and photoemission from seven groups on silicon. Between channels, a change in the insulator's conduction edge over the channel's valence edge was 0.68 eV off (root mean square), where 0.5 was allowed and predicting no change gives 0.70. A change of insulator was 0.69 eV off for electrons, against 0.64, and 0.87 for holes, against 0.92. Without silica, both were about twice as far off as predicting no change. Against internal photoemission, the conduction edges of insulators other than silica lay 0.5 eV too low on silicon, on average, and 0.5 eV too high on germanium. Barriers for holes were 0.7 eV too high on average, and Al₂O₃'s and HfO₂'s on silicon 0.9 to 2.3 eV too high. Nine of the alloy channels weren't compared, SiGe among them. The channel's gap, which the barrier for electrons subtracts, is unchecked, as are the density, the permittivity and the bonds.", "properties": {}}, "caveats": ["By our own rule, a cell is partly crystallised if its cations' strongest Bragg peak is over half a perfect crystal's. Glassy ones have 0.15 to 0.4 of it, and some lie between.", "The hybrid's gaps of these glasses can miss those of real films by about 2 eV either way. Silica's is 9.9 eV against a measured 8.9 (Afanas'ev and Stesmans, 2000)."], "quench_ps": 15.3, "partly_crystallised": false, "density_g_cm3": 5.397, "optical_permittivity_zz": 4.381, "gap_ev": {"r2scan": 3.762, "hse06": 4.956, "dielectric_dependent_pbe0": 5.487, "dielectric_dependent_pbe0_with_vibrations": 5.345}, "cations": {"Zn": {"anions_around": 4.176, "median_bond_angstrom": 1.987}, "Zr": {"anions_around": 6.52, "median_bond_angstrom": 2.148}}, "largest_force_left_ev_angstrom": 0.048, "structure_from_learned_potential": {"lattice_angstrom": [[11.137, 0.0, 0.0], [0.0, 11.137, 0.0], [0.0, 0.0, 11.137]], "sites_fractional": [["Zn", 0.1644, 0.1385, 0.3427], ["O", 0.4836, 0.0661, 0.5302], ["O", 0.2795, 0.3984, 0.6645], ["Zn", 0.8684, 0.7754, 0.3957], ["O", 0.5034, 0.9935, 0.8656], ["O", 0.1546, 0.2531, 0.2068], ["O", 0.0926, 0.1531, 0.7387], ["O", 0.1907, 0.1825, 0.5075], ["O", 0.1282, 0.9725, 0.9375], ["O", 0.9593, 0.8391, 0.2493], ["Zr", 0.568, 0.7566, 0.2123], ["O", 0.8756, 0.6135, 0.3057], ["O", 0.7683, 0.8555, 0.5065], ["O", 0.5343, 0.8358, 0.6016], ["O", 0.2312, 0.302, 0.9606], ["Zn", 0.1717, 0.0375, 0.0874], ["Zr", 0.6939, 0.9655, 0.8928], ["O", 0.2853, 0.4494, 0.2299], ["Zn", 0.7081, 0.1935, 0.6494], ["Zr", 0.2601, 0.6703, 0.8105], ["O", 0.8406, 0.4696, 0.5527], ["Zn", 0.8178, 0.4596, 0.7208], ["Zr", 0.032, 0.1017, 0.5597], ["Zr", 0.8269, 0.972, 0.1636], ["Zr", 0.2714, 0.5954, 0.0946], ["O", 0.8765, 0.0471, 0.878], ["O", 0.6882, 0.6547, 0.1184], ["O", 0.4069, 0.3509, 0.4663], ["Zr", 0.5519, 0.422, 0.9375], ["Zr", 0.2135, 0.2872, 0.7867], ["O", 0.1199, 0.4692, 0.4339], ["O", 0.4694, 0.3035, 0.2492], ["O", 0.6742, 0.3834, 0.085], ["Zn", 0.1022, 0.421, 0.269], ["Zn", 0.1973, 0.0167, 0.7915], ["O", 0.2489, 0.7812, 0.4451], ["Zr", 0.7788, 0.6765, 0.9474], ["O", 0.6826, 0.0261, 0.7161], ["O", 0.5019, 0.2515, 0.019], ["O", 0.8711, 0.5427, 0.0675], ["Zr", 0.1194, 0.8167, 0.604], ["Zn", 0.9626, 0.5485, 0.4705], ["O", 0.6769, 0.0626, 0.0487], ["O", 0.1117, 0.7836, 0.7905], ["Zn", 0.2263, 0.3474, 0.5052], ["Zr", 0.9703, 0.2278, 0.1629], ["Zr", 0.0107, 0.4755, 0.9435], ["Zr", 0.4642, 0.4342, 0.6384], ["O", 0.3307, 0.111, 0.0844], ["Zn", 0.4194, 0.751, 0.4873], ["O", 0.2357, 0.9937, 0.2611], ["O", 0.4963, 0.3429, 0.7901], ["Zr", 0.5525, 0.6928, 0.7457], ["Zr", 0.7619, 0.4845, 0.2143], ["Zn", 0.4213, 0.1297, 0.9285], ["O", 0.1816, 0.5471, 0.9167], ["Zr", 0.6248, 0.9476, 0.4461], ["O", 0.3154, 0.7286, 0.9863], ["O", 0.074, 0.9486, 0.464], ["O", 0.0409, 0.3656, 0.7963], ["O", 0.8097, 0.8676, 0.0212], ["O", 0.7118, 0.8856, 0.2762], ["O", 0.1622, 0.7133, 0.2052], ["O", 0.3324, 0.1348, 0.7777], ["O", 0.5479, 0.0877, 0.2869], ["O", 0.503, 0.8349, 0.3647], ["O", 0.6493, 0.5647, 0.8677], ["O", 0.6218, 0.5442, 0.3322], ["O", 0.804, 0.1542, 0.2054], ["O", 0.8176, 0.8103, 0.8034], ["O", 0.9136, 0.3783, 0.2539], ["Zr", 0.6269, 0.2122, 0.1573], ["O", 0.4215, 0.5717, 0.7731], ["O", 0.9894, 0.94, 0.6776], ["Zr", 0.4424, 0.4867, 0.3216], ["Zr", 0.5378, 0.2199, 0.4255], ["O", 0.6159, 0.7889, 0.8976], ["O", 0.9997, 0.0487, 0.1368], ["O", 0.4869, 0.8785, 0.1175], ["Zr", 0.9802, 0.8803, 0.8781], ["O", 0.0916, 0.517, 0.1192], ["O", 0.9827, 0.1655, 0.3877], ["O", 0.9781, 0.7288, 0.9917], ["O", 0.701, 0.1164, 0.4687], ["O", 0.7688, 0.3076, 0.7936], ["O", 0.6833, 0.312, 0.3247], ["O", 0.954, 0.2957, 0.998], ["Zn", 0.2202, 0.6028, 0.4757], ["Zr", 0.1395, 0.8554, 0.3237], ["O", 0.4044, 0.4671, 0.031], ["O", 0.8867, 0.1791, 0.6323], ["Zr", 0.3306, 0.3017, 0.1112], ["O", 0.3971, 0.5772, 0.4742], ["Zn", 0.8208, 0.2185, 0.3884], ["O", 0.5969, 0.5682, 0.6184], ["Zn", 0.8144, 0.9168, 0.6578], ["Zn", 0.685, 0.4816, 0.4885], ["Zr", 0.9207, 0.2142, 0.8164], ["Zn", 0.4449, 0.8426, 0.9549], ["O", 0.2597, 0.9402, 0.6464], ["O", 0.4229, 0.6383, 0.2126], ["O", 0.0166, 0.7163, 0.4823], ["O", 0.6087, 0.3226, 0.569], ["Zn", 0.4125, 0.0071, 0.2072], ["O", 0.3995, 0.8014, 0.7786], ["O", 0.8902, 0.5618, 0.8387], ["Zr", 0.9851, 0.6694, 0.1614], ["Zr", 0.4347, 0.9766, 0.6857], ["O", 0.211, 0.6557, 0.6383]]}, "structure_after_r2scan": {"lattice_angstrom": [[11.175, 0.066, -0.064], [0.066, 11.027, 0.203], [-0.064, 0.203, 11.151]], "sites_fractional": [["Zn", 0.1697, 0.1277, 0.3451], ["O", 0.4825, 0.0687, 0.5275], ["O", 0.2832, 0.3975, 0.6619], ["Zn", 0.8591, 0.772, 0.3941], ["O", 0.5048, 0.9947, 0.8611], ["O", 0.1564, 0.2484, 0.2088], ["O", 0.0935, 0.1558, 0.7375], ["O", 0.1916, 0.1805, 0.505], ["O", 0.1288, 0.975, 0.9403], ["O", 0.9556, 0.8352, 0.2487], ["Zr", 0.571, 0.7518, 0.2138], ["O", 0.8701, 0.6102, 0.306], ["O", 0.7657, 0.8524, 0.5095], ["O", 0.5306, 0.8376, 0.5978], ["O", 0.2344, 0.3009, 0.9608], ["Zn", 0.1748, 0.0369, 0.0888], ["Zr", 0.6945, 0.9668, 0.8922], ["O", 0.2838, 0.4471, 0.2329], ["Zn", 0.7125, 0.1994, 0.6501], ["Zr", 0.2629, 0.6692, 0.8125], ["O", 0.8385, 0.4842, 0.5582], ["Zn", 0.8109, 0.469, 0.7254], ["Zr", 0.0322, 0.1059, 0.5587], ["Zr", 0.8268, 0.9681, 0.1621], ["Zr", 0.2679, 0.5978, 0.098], ["O", 0.8793, 0.0471, 0.8821], ["O", 0.6788, 0.6469, 0.1139], ["O", 0.4077, 0.3481, 0.4665], ["Zr", 0.5449, 0.427, 0.9359], ["Zr", 0.213, 0.2891, 0.7872], ["O", 0.1195, 0.4694, 0.4345], ["O", 0.4715, 0.3044, 0.2501], ["O", 0.6718, 0.3841, 0.0801], ["Zn", 0.101, 0.416, 0.2729], ["Zn", 0.1982, 0.0156, 0.7924], ["O", 0.2461, 0.7794, 0.4497], ["Zr", 0.7777, 0.6769, 0.9468], ["O", 0.6882, 0.0304, 0.7169], ["O", 0.4982, 0.2531, 0.0191], ["O", 0.8702, 0.5445, 0.0696], ["Zr", 0.1175, 0.8182, 0.603], ["Zn", 0.9639, 0.5499, 0.4705], ["O", 0.6792, 0.0665, 0.0449], ["O", 0.1182, 0.7897, 0.7916], ["Zn", 0.2312, 0.344, 0.5037], ["Zr", 0.9711, 0.2238, 0.1675], ["Zr", 0.0115, 0.4757, 0.9465], ["Zr", 0.4668, 0.4324, 0.6364], ["O", 0.335, 0.1081, 0.0879], ["Zn", 0.4177, 0.7532, 0.4824], ["O", 0.2369, 0.9851, 0.2616], ["O", 0.5045, 0.3405, 0.7891], ["Zr", 0.5518, 0.6932, 0.7433], ["Zr", 0.7576, 0.4809, 0.213], ["Zn", 0.4233, 0.1285, 0.9299], ["O", 0.1811, 0.5492, 0.9209], ["Zr", 0.6223, 0.9462, 0.4449], ["O", 0.3154, 0.7311, 0.9855], ["O", 0.0755, 0.9542, 0.4606], ["O", 0.0435, 0.3693, 0.7989], ["O", 0.799, 0.8604, 0.0281], ["O", 0.7141, 0.8765, 0.2787], ["O", 0.1588, 0.7108, 0.2085], ["O", 0.3311, 0.1351, 0.7781], ["O", 0.5514, 0.0851, 0.2869], ["O", 0.4971, 0.8423, 0.3578], ["O", 0.6541, 0.5628, 0.8625], ["O", 0.6186, 0.5477, 0.331], ["O", 0.8046, 0.1501, 0.2059], ["O", 0.8209, 0.8156, 0.8079], ["O", 0.9142, 0.3763, 0.2515], ["Zr", 0.6278, 0.2111, 0.1538], ["O", 0.4249, 0.5673, 0.7791], ["O", 0.9882, 0.9429, 0.674], ["Zr", 0.4395, 0.4868, 0.322], ["Zr", 0.5405, 0.2203, 0.4223], ["O", 0.6165, 0.7877, 0.8906], ["O", 0.0011, 0.0445, 0.1395], ["O", 0.4949, 0.8771, 0.1124], ["Zr", 0.9847, 0.8816, 0.8764], ["O", 0.0901, 0.5155, 0.1215], ["O", 0.9837, 0.1676, 0.3838], ["O", 0.9796, 0.7315, 0.9931], ["O", 0.7011, 0.1139, 0.4687], ["O", 0.7734, 0.3086, 0.7916], ["O", 0.6861, 0.3132, 0.3171], ["O", 0.9565, 0.2947, 0.9994], ["Zn", 0.2201, 0.5989, 0.484], ["Zr", 0.1328, 0.8508, 0.325], ["O", 0.4013, 0.4688, 0.035], ["O", 0.8896, 0.1872, 0.6294], ["Zr", 0.3296, 0.2994, 0.1138], ["O", 0.3963, 0.5763, 0.4748], ["Zn", 0.8204, 0.2155, 0.3874], ["O", 0.5947, 0.5705, 0.6176], ["Zn", 0.8136, 0.9194, 0.6561], ["Zn", 0.6857, 0.4928, 0.489], ["Zr", 0.9245, 0.2165, 0.8168], ["Zn", 0.4474, 0.8407, 0.9525], ["O", 0.2557, 0.9452, 0.6441], ["O", 0.4191, 0.6411, 0.2136], ["O", 0.0164, 0.7211, 0.478], ["O", 0.6119, 0.3264, 0.5624], ["Zn", 0.4158, 0.996, 0.2129], ["O", 0.3996, 0.8017, 0.7752], ["O", 0.8918, 0.5654, 0.8408], ["Zr", 0.9823, 0.6669, 0.1632], ["Zr", 0.4289, 0.9794, 0.6831], ["O", 0.204, 0.652, 0.6438]]}, "run_times": ["r²SCAN and HSE06 on the channel's crystal in our DFT code (8 atoms): 26 s on 16 vCPUs (Intel Xeon).", "melt, quench and vibrations of the glass with PET-MAD, 6 runs (109 atoms): 2,096 to 2,521 s each on 4 vCPUs (AMD EPYC).", "r²SCAN relaxation of the glass in our DFT code, 6 runs (109 atoms): 171 to 1,187 s each on 16 vCPUs (AMD EPYC, Intel Xeon).", "levels of the glass in our DFT code, once with HSE06 and twice with dielectric-dependent PBE0, 6 runs (109 atoms): 314 to 492 s each on 16 vCPUs (AMD EPYC, Intel Xeon).", "melt and quench of the insulator on the channel with PET-MAD, 10 runs (221 atoms): 831 to 1,867 s each on 16 vCPUs (AMD EPYC, Intel Xeon).", "r²SCAN relaxation of the stack in our DFT code, 10 runs (221 atoms): 110 to 210 s each on 16 vCPUs (AMD EPYC, Intel Xeon)."]}